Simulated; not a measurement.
{"formula": "Tb5Ge3B", "space_group": "P6_3/mcm", "property": "electric field gradients and quadrupole couplings", "method": {"name": "r²SCAN", "program": "our DFT code", "known_error": "In our tests on 74 crystals, 83 quadrupole couplings of various elements lay typically 10% from the measured ones, and within 25% four times in five, though small ones can be far off."}, "notes": ["The gradients are for atoms at rest. Vzz is the tensor's principal value of largest size. A coupling is the size of eQVzz/h, for the isotope's tabulated quadrupole moment Q (Stone, IAEA, INDC(NDS)-0833, 2021). A site's number counts its element's sites in the structure's order.", "In our tests on five metals of lanthanides with 4f in the core, each relaxed in both codes, our DFT code's and VASP's gradients at atoms other than the lanthanide and Pt differed by up to a quarter, and small ones and their asymmetries by more.", "Any hyperfine field from the 4f moments of Tb is left out.", "The remaining notes are on the crystal's structure and ground state.", "Tb is calculated as trivalent, with its 4f electrons held in the core, so their moment and levels are left out. Its PAW file is pslibrary's, regenerated with an added f projector that was set by agreement with VASP."], "caution": "Some of these results are doubtful; see the notes after them.", "structure": {"cell": {"a": 8.612, "c": 6.45}, "sites": [["Tb", "4d", "1/3", "2/3", 0], ["Tb", "6g", 0.2369, 0, 0.25], ["Ge", "6g", 0.5995, 0, 0.25], ["B", "2b", 0, 0, 0]], "relaxed_in": "r²SCAN", "starting_structure": "a calculated one from the Materials Project"}, "values": {"sites": {"Tb1": {"Vzz_1e21_V_per_m2": null}, "Tb2": {"Vzz_1e21_V_per_m2": null}, "Ge": {"Vzz_1e21_V_per_m2": 8.57, "asymmetry": 0.29, "isotope": "73Ge", "quadrupole_coupling_size_MHz": 40.6, "highest_NQR_line_MHz": 6.72}, "B": {"Vzz_1e21_V_per_m2": 0.58, "asymmetry": 0.0, "Vzz_axis": "along c", "isotope": "11B", "quadrupole_coupling_size_MHz": 0.571, "highest_NQR_line_MHz": 0.285}}}, "ground_state": {"method": "r²SCAN", "program": "our DFT code", "energy_above_hull_meV_per_atom": 157, "magnetic_order_without_4f_moments": "none"}, "notes_on_the_results": {"notes": ["In 10²¹ V/m², Vzz comes out as +3.12 (asymmetry 0.00) at Tb1 and −10.8 (asymmetry 0.25) at Tb2. That isn't given as a value, since the 4f electrons are frozen as a round shell, which leaves out their own gradient.", "By Löwdin's projections, B's p orbital along the axis of Vzz holds 0.74 electrons, and the two across it 0.85 each on average. These counts move charge from anions to cations, so they compare only between sites with like neighbours, and to about 0.03 electron. In our tests an imbalance of under 0.2 electron followed the gradient poorly.", "At Ge, a coarser mesh of k-points may change the gradient by up to a quarter, or by 0.04 × 10²¹ V/m² where it is small."]}, "run_times": {"this_property": ["Our DFT code, r²SCAN single point with electric field gradients, 2 runs (18 atoms): 11 s (288 k-points) and 20 s (640 k-points) on 16 vCPUs (AMD EPYC).", "Our DFT code, r²SCAN single point (18 atoms, 288 k-points): 21 s on 16 vCPUs (AMD EPYC).", "Together these used 14 vCPU-minutes."]}}